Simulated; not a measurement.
{"formula": "CoMnB2O5", "space_group": "P-1", "property": "orbital make-up of the electronic states", "method": {"name": "r²SCAN+U (U = 2.3 eV on Co and 1.7 eV on Mn), with Löwdin's projections of the states", "program": "our DFT code", "known_error": "In our tests on eleven compounds of Cr to Ni, VASP's U, which acts on other orbitals than our DFT code's, gave the d states 1 to 9 points more of the valence edge, in one made the lowest empty state another band's, and moved the d states' centre up by up to 0.4 eV and the anion's p down by up to 0.6 in the five where those were compared, while another choice of orbitals often changes a share by 10 to 60% of itself."}, "notes": ["Our DFT code projects the states on free atoms' orbitals, made orthogonal by Löwdin's method, and our own script averages over energy, so counts and shares are approximate.", "A shell's centre is the mean energy of the middle 80% of its filled states, over all its element's atoms, and its marks are the means around their 10% and 90% points. Its count includes its share of the bonds, so a formally empty shell has one too.", "What a shell has below the lowest energy that is counted, as in the 2s bands of N, O and F, is left out, so its count can be short.", "Energies are from the valence-band top, and states are counted down to −12 eV. A shell may have gaps between its marks, so its centre is a mean and needn't be a level. Weight in a distant band can pull a mark far out, and the centre too.", "The U lowers the filled states of the shell that it acts on and raises the empty ones, so these figures depend on its size.", "The shares of the highest filled and the lowest empty state are means over any states that are degenerate with them. Those within 0.3 eV can differ, since a flatter band nearby can outweigh that state.", "The rest of the states lies in shells that aren't named, such as most elements' outer s, or in no orbital, as between the atoms. Most metals' empty p shells aren't projected on, so their neighbours' counts and shares take in part of that weight.", "The remaining notes are on the crystal's structure and ground state.", "In our tests on oxides, the gap in r²SCAN with a U missed measured ones by 0.5 eV on average, and was about as often too wide as too narrow.", "r²SCAN+U can choose the wrong magnetic order, or give one to a crystal that really has none."], "caution": "The crystal's structure or ground state is in some doubt; see the notes after the results.", "values": {"filled_shells": {"Co 3d": {"electrons_per_atom": 7.2, "centre_eV": -2.86, "lower_mark_eV": -5.8, "upper_mark_eV": -0.8}, "Mn 3d": {"electrons_per_atom": 5.2, "centre_eV": -2.09, "lower_mark_eV": -4.8, "upper_mark_eV": -0.3}, "B 2p": {"electrons_per_atom": 1.1, "centre_eV": -6.04, "lower_mark_eV": -8.6, "upper_mark_eV": -3.1}, "O 2p": {"electrons_per_atom": 5.1, "centre_eV": -4.33, "lower_mark_eV": -7.7, "upper_mark_eV": -1.4}}, "shares_within_0.3_eV_of_the_valence_band_top_percent": {"Mn 3d": 52, "O 2p": 39, "Co 3d": 4, "B 2p": 2, "the rest": 3}, "shares_within_0.3_eV_of_the_conduction_band_bottom_percent": {"Co 3d": 95, "O 2p": 3, "B 2p": 1, "the rest": 1}, "shares_of_the_highest_filled_state_percent": {"Mn 3d": 50, "O 2p": 41, "Co 3d": 4, "B 2p": 1, "the rest": 3}, "shares_of_the_lowest_empty_state_percent": {"Co 3d": 95, "O 2p": 2, "Mn 3d": 1, "B 2p": 1, "the rest": 2}}, "structure": {"cell": {"a": 3.225, "b": 6.204, "c": 9.374, "alpha": 104.28, "beta": 89.98, "gamma": 91.96}, "sites": [["Co", "2i", 0.2325, 0.3709, 0.0975], ["Mn", "2i", 0.2525, 0.782, 0.6371], ["B", "2i", 0.3192, 0.3195, 0.6534], ["B", "2i", 0.325, 0.8811, 0.1667], ["O", "2i", 0.2065, 0.0909, 0.1772], ["O", "2i", 0.2427, 0.2818, 0.5079], ["O", "2i", 0.2592, 0.6975, 0.0533], ["O", "2i", 0.2743, 0.5213, 0.7504], ["O", "2i", 0.4634, 0.1403, 0.7045]], "relaxed_in": "r²SCAN+U (U = 2.3 eV on Co and 1.7 eV on Mn)", "starting_structure": "a calculated one from the Alexandria database"}, "ground_state": {"method": "r²SCAN+U", "program": "our DFT code", "energy_above_hull_meV_per_atom": 15, "magnetic_order": "antiferromagnetic"}, "notes_on_the_results": {"notes": ["The remaining notes are on the crystal's structure and ground state.", "The electrons with a U may settle in several states, and this is the lowest that a search found in this cell."]}, "run_times": {"this_property": ["Our DFT code, r²SCAN+U single point with density of states (36 atoms, 60 k-points, 540-point k-mesh for the density of states, spin-polarised): 2.5 min on 16 vCPUs (AMD EPYC)."]}}